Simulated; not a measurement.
{"formula": "C10H10Br6N2O2U", "space_group": "P-1", "property": "orbital make-up of the electronic states", "method": {"name": "r²SCAN+rVV10, with Löwdin's projections of the states", "program": "our DFT code", "known_error": "In our tests on 61 crystals, our DFT code and VASP agreed within 0.05 eV on a centre and 1 point on a share nine times in ten, but another choice of orbitals often changes a share by 10 to 60% of itself, and typically moves a centre by 0.1 eV, or by 0.3 for an early metal's d and 0.7 for a metal's p."}, "notes": ["Our DFT code projects the states on free atoms' orbitals, made orthogonal by Löwdin's method, and our own script averages over energy, so counts and shares are approximate.", "A shell's centre is the mean energy of the middle 80% of its filled states, over all its element's atoms, and its marks are the means around their 10% and 90% points. Its count includes its share of the bonds, so a formally empty shell has one too.", "Energies are from the valence-band top, and states are counted down to −12 eV. A shell may have gaps between its marks, so its centre is a mean and needn't be a level. Weight in a distant band can pull a mark far out, and the centre too.", "In reality the 5f states of U are much changed by spin–orbit coupling and by correlation, which are left out, so their figures are only a rough guide.", "The shares of the highest filled and the lowest empty state are means over any states that are degenerate with them. Those within 0.3 eV can differ, since a flatter band nearby can outweigh that state.", "The rest of the states lies in shells that aren't named, such as most elements' outer s, or in no orbital, as between the atoms. Most metals' empty p shells aren't projected on, so their neighbours' counts and shares take in part of that weight.", "The d shell of U is wide enough to take in part of the neighbours' states, so its weight in the filled states can be too high.", "These states are calculated without spin–orbit coupling, which would split Br 4p.", "The remaining notes are on the crystal's structure and ground state.", "In a crystal of molecules, the gap in r²SCAN+rVV10 was typically 35 to 45% narrower than by G₀W₀ in our tests.", "With spin–orbit coupling a gap in r²SCAN+rVV10 is usually too narrow, so it needn't be nearer the real one than the gap without."], "caution": "Some of these results are doubtful; see the notes after them.", "values": {"filled_shells": {"N 2p": {"electrons_per_atom": 3.5, "centre_eV": -6.98, "lower_mark_eV": -11.3, "upper_mark_eV": -2.7}, "H 1s": {"electrons_per_atom": 0.6, "centre_eV": -6.33, "lower_mark_eV": -10.4, "upper_mark_eV": -3.8}, "U 6d": {"electrons_per_atom": 1.9, "centre_eV": -2.57, "lower_mark_eV": -3.5, "upper_mark_eV": -1.2}, "U 5f": {"electrons_per_atom": 2.7, "centre_eV": -1.68, "lower_mark_eV": -2.6, "upper_mark_eV": -0.4}, "C 2p": {"electrons_per_atom": 2.7, "centre_eV": -5.16, "lower_mark_eV": -9.9, "upper_mark_eV": -1.4}, "O 2p": {"electrons_per_atom": 4.4, "centre_eV": -2.76, "lower_mark_eV": -4.1, "upper_mark_eV": -1.3}, "Br 4p": {"electrons_per_atom": 5.3, "centre_eV": -0.96, "lower_mark_eV": -3.2, "upper_mark_eV": -0.2}}, "shares_within_0.3_eV_of_the_valence_band_top_percent": {"Br 4p": 88, "O 2p": 4, "C 2p": 3, "U 5f": 2, "the rest": 2}, "shares_within_0.3_eV_of_the_conduction_band_bottom_percent": {"U 5f": 92, "Br 4p": 6, "the rest": 1}, "shares_of_the_highest_filled_state_percent": {"Br 4p": 95, "C 2p": 3, "N 2p": 1, "the rest": 1}, "shares_of_the_lowest_empty_state_percent": {"U 5f": 100}}, "structure": {"cell": {"a": 7.086, "b": 7.99, "c": 9.318, "alpha": 90.46, "beta": 105.55, "gamma": 107.79}, "sites": [["N", "2i", 0.454, 0.2464, 0.7884], ["H", "2i", 0.124, 0.2476, 0.4581], ["H", "2i", 0.2516, 0.0413, 0.6333], ["H", "2i", 0.341, 0.5443, 0.0603], ["H", "2i", 0.4528, 0.3199, 0.2195], ["H", "2i", 0.498, 0.8409, 0.1429], ["U", "1a", 0, 0, 0], ["C", "2i", 0.2388, 0.2979, 0.5646], ["C", "2i", 0.3075, 0.1832, 0.6584], ["C", "2i", 0.3257, 0.478, 0.6092], ["C", "2i", 0.4599, 0.5805, 0.1664], ["C", "2i", 0.4771, 0.5405, 0.7451], ["O", "2i", 0.1855, 0.2038, 0.9889], ["Br", "2i", 0.2195, 0.816, 0.8809], ["Br", "2i", 0.2372, 0.9864, 0.2917], ["Br", "2i", 0.2479, 0.6411, 0.4821]], "relaxed_in": "r²SCAN+rVV10", "starting_structure": "a measured one from the Crystallography Open Database"}, "ground_state": {"method": "r²SCAN+rVV10", "program": "our DFT code", "energy_above_hull_meV_per_atom": 193, "magnetic_order": "none"}, "notes_on_the_results": {"notes": ["What a shell has below the lowest energy that is counted, as in the 2s bands of N, O and F, is left out, so its count can be short. That limit may run through a band here, so the marks and centres of N 2p and H 1s may depend on it."]}, "run_times": {"this_property": ["Our DFT code, r²SCAN+rVV10 single point with density of states (31 atoms, 48 k-points, 504-point k-mesh for the density of states): 1.7 min on 16 vCPUs (AMD EPYC)."]}}